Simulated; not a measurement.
{"material": "A free film of polar orthorhombic (Pca2₁) HfO2 with (111) faces, 6 layers of cations thick, at its crystal's own lattice, with 1 × (OH⁻ added on the polarisation's positive face and H⁺ added on its negative one) in the cell, doped with 1 × (2 Gd for Hf and 1 O vacancy) in the cell", "series": ["A free film of HfO2, 6 layers of cations thick, with 4 in each, at its crystal's own lattice, doped with 1 × (2 Gd for Hf and 1 O vacancy) in the cell. What changes is the phase and its face.", "A free film of polar orthorhombic (Pca2₁) HfO2 with (111) faces, 6 layers of cations thick, at its crystal's own lattice, with 1 × (OH⁻ added on the polarisation's positive face and H⁺ added on its negative one) in the cell, doped with 1 × (a dopant's neutral group) in the cell. What changes is the dopant.", "A free film of a compound in the phase polar orthorhombic (Pca2₁) with (111) faces, 6 layers of cations thick, at its crystal's own lattice, with 1 × (OH⁻ added on the polarisation's positive face and H⁺ added on its negative one) in the cell, doped with 1 × (2 Gd for the host's cation and 1 O vacancy) in the cell. What changes is the compound."], "method": "Plane-wave PAW DFT in VASP 6.6.1, with static nuclei and a 600 eV cutoff, on a neutral periodic film of Hf22Gd2O48H2 with 14 Å of vacuum and a dipole correction. It was cut from the crystal's r²SCAN+rVV10 structure (indexed on a cell of 5.225, 5.015 and 5.038 Å at 90.0°, 90.0° and 90.0°), with a face of 7.108 × 7.242 Å at 60.8°. The 4f shell of Gd is held in the core. Energies are on a 1×2 k-mesh that is shifted off Γ. Levels are on a 2×2 one with Γ, which can miss a band's edge, and so are HSE06's energies, as differences from r²SCAN+rVV10's. One-shot HSE06 is HSE06's energy and levels on r²SCAN+rVV10's orbitals, without self-consistency. There is no vibrational energy, substrate or electrode. The cell has 24 cation sites, 4 in each layer, so the dopants aren't dilute. At each depth the learned potential PET-MAD, with an electrostatic term of ours, searched their sites and surroundings, from the undoped film's r²SCAN+rVV10 structure. The dopants stay in the named layers of cations, or for an anion beside them, and anything that only balances their charge may lie about a layer further. The middle is only 2 layers under a face's, so it isn't the bulk. It is both central layers, which dopants may share, so the sign of the vacuum's step there can depend on which the search took. The faces' water and hydroxyls start as in the undoped film. Their protons may move, and their O may be replaced or taken, but they weren't otherwise searched again. A vacancy is the undoped film's site that ends empty, so one at an adsorbed water's or hydroxyl's place means that this has filled the vacancy in the lattice. r²SCAN+rVV10 relaxed the lowest few, with every atom free and steps from PET-MAD, and the other functionals' values are single points on the lowest that keeps the phase, or failing that the lowest. For the solution energy the undoped film takes up 2 cations of bixbyite Gd2O3 and gives off 2 cations of monoclinic HfO2. By our own mark, a doped film keeps its phase if the bonds of the half of its cations that lie furthest from the dopants are, as vectors, within 0.16 Å of the undoped film's on average.", "known_errors": ["r²SCAN+rVV10's segregation energies, against 4 estimated from annealed surfaces (Y in ZrO2 and Al2O3, Ca in MgO and Mg in Al2O3): 143% off on average (our mark is 50%), and 3 are too large in size; 4 of 4 have the right sign. This missed our marks. Their trends across dopants, and the solution energies, are unchecked.", "The crystals' ionisation energies in HSE06, one-shot or self-consistent, against 9 from photoemission on oxides and GaN: 7% off on average (our mark is 10%), and 3 are too large in size; the changes between them are 71% off (mark 50%), and 24 of 27 go the right way. This missed our marks.", "A search with twice the effort, from another seed, found a lower form, by over 0.05 eV a cell, in 3 of 35 of the dopants' depths that keep their phase. The largest gain was 1.05 eV a cell, or 70% of their mean solution energy.", "With hydrogen on the faces, the levels depend on which of several nearly tied arrangements is lowest. In 33 of our first 94 watered films with several forms, those within 0.1 eV of each other differed by over 0.5 eV in the vacuum's step, and by up to 1.9 eV, or 30% of an ionisation energy.", "In PBEsol, Quantum ESPRESSO's energies for each area differ from VASP's by 1.1% on average, in 82 of our bare films.", "On average over the 348 of our bare HfO2 films that had both, one-shot HSE06 differs from self-consistent HSE06 by 0.3% in the energy for each area, +0.05 eV (+0.6%) in the ionisation energy and +0.13 eV (+2.5%) in the gap.", "Another code, our DFT code, with its own PAW files, puts the polar, antipolar and tetragonal crystals' r²SCAN+rVV10 energies over the monoclinic's within 2.1 meV per cation of VASP's, and within 3.5%.", "A dopant's own empty level may be further off. One-shot gaps are wider than self-consistent ones by 10% in TiO2, 32% in CeO2, and within 5% of them in our other compounds that had both.", "A doped film often has several nearly tied forms, and which is lowest can change the vacuum's step by 1 eV, or as much as its whole size."], "doubts": ["Some of these results are doubtful; see the notes after them."], "thickness_at_the_crystal's_density_nm": 1.76, "the_polarisation's_positive_face": "bottom", "segregation_energy_eV_per_Gd": {"about": "The film's energy with the dopants there, over that with them in its middle.", "in the top layer": {"r²SCAN+rVV10": -0.871, "r²SCAN": -0.811, "PBEsol": -0.735, "LDA": -0.767, "one-shot HSE06": -0.768, "methods_agree_on_the_sign": "yes"}, "in the bottom layer": {"r²SCAN+rVV10": -1.312, "r²SCAN": -1.268, "PBEsol": -1.154, "LDA": -1.193, "one-shot HSE06": -1.259, "methods_agree_on_the_sign": "yes"}}, "about_the_edges": "Against the vacuum beside each face. The film's own edges are its last filled and first empty levels, wherever in the film they lie.", "the_undoped_film's_own_edges_eV": {"r²SCAN+rVV10": {"top": {"ionisation_energy": 5.96, "electron_affinity": 1.56}, "bottom": {"ionisation_energy": 6.52, "electron_affinity": 2.12}, "gap": 4.4}, "one-shot HSE06": {"top": {"ionisation_energy": 6.73, "electron_affinity": 1.07}, "bottom": {"ionisation_energy": 7.29, "electron_affinity": 1.63}, "gap": 5.66}}, "about_the_sites": "Coordinations are Hoppe's effective ones, with their weighted bond lengths, and charges are Bader's. A vacancy's place is the undoped film's O site that is left over when the others are paired with the doped film's anions. Those often move so that two or more sites share the vacancy, and another of them, a few Å away, could then as well have been given.", "with_the_dopants": {"in the top layer": {"search": "PET-MAD relaxed 1200 starts, of which 0 left the phase, and r²SCAN+rVV10 relaxed 3. Of PET-MAD's starts, 5 came from the forms that like dopants or hosts take. The others ended +0.02 and +0.07 eV from this one.", "r²SCAN+rVV10_change_in_the_bonds_far_from_them_A": 0.0, "that_change_in_each_layer_from_the_top_A": [0.66, 0.12, 0.02, 0.01, 0.0, 0.0], "solution_energy_eV_per_Gd": {"r²SCAN+rVV10": -0.564, "r²SCAN": -0.517, "PBEsol": -0.505, "LDA": -0.602, "one-shot HSE06": -0.513, "methods_agree_on_the_sign": "yes"}, "change_from_the_undoped_film_in_the_top's_vacuum_over_the_bottom's_eV": {"r²SCAN+rVV10": -1.0, "r²SCAN": -1.0, "PBEsol": -0.95, "LDA": -0.95}, "the_film's_own_edges_eV": {"r²SCAN+rVV10": {"top": {"ionisation_energy": 4.96, "electron_affinity": 1.14}, "bottom": {"ionisation_energy": 6.51, "electron_affinity": 2.69}, "gap": 3.82}, "one-shot HSE06": {"top": {"ionisation_energy": 5.72, "electron_affinity": 1.03}, "bottom": {"ionisation_energy": 7.28, "electron_affinity": 2.58}, "gap": 4.7}}, "r²SCAN+rVV10_sites": [{"what": "Gd", "depth_under_the_top_layer_A": 0.06, "coordination": 6.2, "bond_A": 2.322, "bader_charge_e": 2.13}, {"what": "Gd", "depth_under_the_top_layer_A": -0.12, "distances_to_those_before_A": [3.51], "coordination": 5.5, "bond_A": 2.264, "bader_charge_e": 2.1}, {"what": "O vacancy", "depth_under_the_top_layer_A": -0.21, "distances_to_those_before_A": [3.79, 1.83]}]}, "in the middle": {"search": "PET-MAD relaxed 907 starts, of which 72 left the phase, and r²SCAN+rVV10 relaxed 4. Of PET-MAD's starts, 6 came from the forms that like dopants or hosts take. The others ended -0.38 (out of the phase), +0.07 and +0.09 eV from this one.", "r²SCAN+rVV10_change_in_the_bonds_far_from_them_A": 0.12, "that_change_in_each_layer_from_the_top_A": [0.08, 0.27, 0.67, 0.62, 0.13, 0.03], "solution_energy_eV_per_Gd": {"r²SCAN+rVV10": 0.307, "r²SCAN": 0.294, "PBEsol": 0.23, "LDA": 0.165, "one-shot HSE06": 0.255, "methods_agree_on_the_sign": "yes"}, "change_from_the_undoped_film_in_the_top's_vacuum_over_the_bottom's_eV": {"r²SCAN+rVV10": -0.04, "r²SCAN": -0.04, "PBEsol": -0.05, "LDA": -0.06}, "the_film's_own_edges_eV": {"r²SCAN+rVV10": {"top": {"ionisation_energy": 5.93, "electron_affinity": 1.55}, "bottom": {"ionisation_energy": 6.53, "electron_affinity": 2.14}, "gap": 4.38}, "one-shot HSE06": {"top": {"ionisation_energy": 6.7, "electron_affinity": 1.07}, "bottom": {"ionisation_energy": 7.3, "electron_affinity": 1.67}, "gap": 5.63}}, "r²SCAN+rVV10_sites": [{"what": "Gd", "depth_under_the_top_layer_A": 6.02, "coordination": 7.9, "bond_A": 2.367, "bader_charge_e": 2.13}, {"what": "Gd", "depth_under_the_top_layer_A": 5.97, "distances_to_those_before_A": [3.54], "coordination": 7.7, "bond_A": 2.363, "bader_charge_e": 2.13}, {"what": "O vacancy", "depth_under_the_top_layer_A": 8.71, "distances_to_those_before_A": [3.41, 3.51]}]}, "in the bottom layer": {"search": "PET-MAD relaxed 1197 starts, of which 0 left the phase, and r²SCAN+rVV10 relaxed 3. Of PET-MAD's starts, 3 came from the forms that like dopants or hosts take. The others ended +0.06 and +0.12 eV from this one.", "r²SCAN+rVV10_change_in_the_bonds_far_from_them_A": 0.0, "that_change_in_each_layer_from_the_top_A": [0.0, 0.0, 0.01, 0.03, 0.11, 0.53], "solution_energy_eV_per_Gd": {"r²SCAN+rVV10": -1.005, "r²SCAN": -0.974, "PBEsol": -0.924, "LDA": -1.028, "one-shot HSE06": -1.004, "methods_agree_on_the_sign": "yes"}, "change_from_the_undoped_film_in_the_top's_vacuum_over_the_bottom's_eV": {"r²SCAN+rVV10": 0.91, "r²SCAN": 0.91, "PBEsol": 0.9, "LDA": 0.92}, "the_film's_own_edges_eV": {"r²SCAN+rVV10": {"top": {"ionisation_energy": 6.3, "electron_affinity": 1.56}, "bottom": {"ionisation_energy": 5.95, "electron_affinity": 1.2}, "gap": 4.74}, "one-shot HSE06": {"top": {"ionisation_energy": 7.06, "electron_affinity": 1.25}, "bottom": {"ionisation_energy": 6.7, "electron_affinity": 0.89}, "gap": 5.81}}, "r²SCAN+rVV10_sites": [{"what": "Gd", "depth_under_the_top_layer_A": 14.79, "coordination": 6.3, "bond_A": 2.318, "bader_charge_e": 2.13}, {"what": "Gd", "depth_under_the_top_layer_A": 14.84, "distances_to_those_before_A": [3.5], "coordination": 5.9, "bond_A": 2.317, "bader_charge_e": 2.13}, {"what": "O vacancy", "depth_under_the_top_layer_A": 16.07, "distances_to_those_before_A": [3.57, 3.4]}]}}, "r²SCAN+rVV10_structure_with_the_dopants_in_the_bottom_layer": {"cell_A": [[7.108, 0.0, 0.0], [3.538, 6.319, 0.0], [0.0, 0.0, 33.1]], "fractional_positions": {"H": "0.6410 0.6189 0.7889; 0.1620 0.9393 0.2111", "O": "0.5938 0.5724 0.7658; 0.0844 0.2790 0.7550; 0.6581 0.1733 0.7481; 0.1400 0.6491 0.7466; 0.4910 0.9519 0.7343; 0.0177 0.9992 0.7097; 0.4802 0.4946 0.6997; 0.8545 0.5839 0.6986; 0.2786 0.2633 0.6751; 0.7460 0.9628 0.6656; 0.3374 0.8564 0.6624; 0.8211 0.3067 0.6584; 0.1507 0.6511 0.6434; 0.6781 0.6765 0.6210; 0.1429 0.1732 0.6116; 0.5245 0.2637 0.6092; 0.9326 0.9474 0.5855; 0.3992 0.6551 0.5779; 0.9981 0.5394 0.5741; 0.4814 0.9918 0.5692; 0.8102 0.3344 0.5546; 0.3398 0.3597 0.5325; 0.8019 0.8534 0.5221; 0.1804 0.9513 0.5204; 0.5893 0.6294 0.4971; 0.0594 0.3393 0.4891; 0.6600 0.2208 0.4852; 0.1414 0.6762 0.4803; 0.4719 0.0176 0.4653; 0.9997 0.0440 0.4432; 0.4616 0.5375 0.4334; 0.8400 0.6333 0.4321; 0.2556 0.3152 0.4089; 0.7262 0.0135 0.3985; 0.3201 0.9033 0.3959; 0.7997 0.3578 0.3918; 0.1298 0.7040 0.3756; 0.6594 0.7194 0.3540; 0.1238 0.2225 0.3471; 0.5028 0.3132 0.3432; 0.9501 0.0129 0.3138; 0.9832 0.5791 0.3112; 0.3921 0.6828 0.3077; 0.4658 0.0288 0.3031; 0.7702 0.4272 0.2638; 0.2802 0.4264 0.2547; 0.8019 0.8586 0.2539; 0.1805 0.9362 0.2399", "Hf": "0.3287 0.3097 0.7323; 0.3336 0.7836 0.7252; 0.8206 0.3298 0.7249; 0.8193 0.8604 0.7235; 0.0128 0.9882 0.6419; 0.9966 0.4776 0.6406; 0.4920 0.5274 0.6368; 0.4779 0.0191 0.6330; 0.6726 0.6684 0.5536; 0.6615 0.1564 0.5503; 0.1489 0.2152 0.5479; 0.1385 0.7024 0.5446; 0.3333 0.3531 0.4654; 0.3207 0.8416 0.4614; 0.8110 0.8985 0.4586; 0.7979 0.3852 0.4558; 0.9843 0.5207 0.3745; 0.9944 0.0363 0.3745; 0.4671 0.5784 0.3697; 0.4578 0.0692 0.3664; 0.6704 0.7142 0.2895; 0.1178 0.7280 0.2771", "Gd": "0.1221 0.2376 0.2796; 0.6234 0.2192 0.2783"}}, "notes_on_the_results": {"doubts": ["With the host's own atoms put back, the film with the dopants in the top layer relaxes in PET-MAD to 0.35 eV over the undoped film, so its values probably include a lasting rearrangement of the host or its protons.", "The film with the dopants in the middle is only metastable. Another, in which the bonds far from them change by 0.29 Å, lies 0.38 eV a cell lower in r²SCAN+rVV10. No barrier towards the lower film was calculated, so this one may only rest on a shoulder on the way there.", "With the host's own atoms put back, the film with the dopants in the bottom layer relaxes in PET-MAD to 0.47 eV over the undoped film, so its values probably include a lasting rearrangement of the host or its protons.", "The undoped film may have such a lower form too, whether or not its own record has found one, so this doesn't show that the dopants cause it."]}, "run_times": ["a crystal's r²SCAN+rVV10 relaxation in VASP, with steps from PET-MAD (12 atoms): 430 s on 8 vCPUs (AMD EPYC).", "a search of the faces with the learned potential PET-MAD, 4 runs (72 to 75 atoms): 297 to 777 s each on 16 vCPUs (AMD EPYC, Intel Xeon).", "a film's r²SCAN+rVV10 relaxation in VASP, with steps from PET-MAD, 13 runs (74 to 75 atoms): 765 to 2,111 s each on 16 vCPUs (AMD EPYC, Intel Xeon).", "a search of the dopants' sites with the learned potential PET-MAD, 16 runs (74 atoms): 259 to 679 s each on 32 vCPUs (AMD EPYC, Intel Xeon).", "a search of the dopants' sites with the learned potential PET-MAD, 4 runs (74 atoms): 65 to 126 s each on 8 vCPUs (AMD EPYC, Intel Xeon).", "a film's single points in VASP, in r²SCAN+rVV10, r²SCAN, PBEsol and the LDA, with Bader's charges by critic2, 4 runs (74 to 75 atoms): 1,241 to 1,621 s each on 16 vCPUs (AMD EPYC, Intel Xeon).", "a film's one-shot HSE06 single point in VASP, after one in r²SCAN+rVV10, 4 runs (74 to 75 atoms): 1,016 to 1,772 s each on 32 vCPUs (AMD EPYC, Intel Xeon).", "a crystal's single points in VASP, in r²SCAN+rVV10, r²SCAN, PBEsol and the LDA, with Bader's charges by critic2 (12 atoms): 207 s on 8 vCPUs (AMD EPYC).", "a crystal's one-shot HSE06 single point in VASP, after one in r²SCAN+rVV10, 2 runs (12 atoms): 135 to 188 s each on 8 vCPUs (AMD EPYC).", "a crystal's r²SCAN+rVV10 relaxation in VASP, with steps from PET-MAD (40 atoms): 1,020 s on 32 vCPUs (Intel Xeon).", "a crystal's single points in VASP, in r²SCAN+rVV10, r²SCAN, PBEsol and the LDA, with Bader's charges by critic2 (40 atoms): 700 s on 32 vCPUs (AMD EPYC).", "a crystal's one-shot HSE06 single point in VASP, after one in r²SCAN+rVV10 (40 atoms): 790 s on 16 vCPUs (AMD EPYC).", "a crystal's r²SCAN+rVV10 relaxation in VASP, with steps from PET-MAD (12 atoms): 473 s on 16 vCPUs (AMD EPYC).", "a crystal's single points in VASP, in r²SCAN+rVV10, r²SCAN, PBEsol and the LDA, with Bader's charges by critic2 (12 atoms): 176 s on 16 vCPUs (AMD EPYC)."]}